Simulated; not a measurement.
{"formula": "Ni2Rh", "space_group": "Cmcm", "property": "electric field gradients and quadrupole couplings", "method": {"name": "r²SCAN", "program": "our DFT code", "known_error": "In our tests on 74 crystals, none a known magnet or with a U, 83 quadrupole couplings lay typically 10% from the measured ones, but small ones can be far off, and in four salts with nearly degenerate d orbitals Fe's Mössbauer splittings were mostly 1.6 to 3 times too large."}, "notes": ["The gradients are for atoms at rest. Vzz is the tensor's principal value of largest size. A coupling is the size of eQVzz/h, for the isotope's tabulated quadrupole moment Q (Stone, IAEA, INDC(NDS)-0833, 2021). A site's number counts its element's sites in the structure's order.", "The gradients are those of the magnetic state, whose order, uneven filling of the orbitals or slight distortion can give a site a gradient or an asymmetry that the structure's symmetry forbids. Where it makes a site's atoms differ, the largest is given. An NQR line leaves out the hyperfine field of that order, which would split it.", "The remaining notes are on the crystal's structure and ground state.", "r²SCAN can give a metal moments that are too large, or that the real one lacks, and can choose the wrong order."], "caution": "Some of these results are doubtful; see the notes after them.", "values": {"sites": {"Ni1": {"Vzz_1e21_V_per_m2": -2.88, "asymmetry": 0.33, "Vzz_axis": "along a", "isotope": "61Ni", "quadrupole_coupling_size_MHz": 11.3, "highest_NQR_line_MHz": 5.75}, "Ni2": {"Vzz_1e21_V_per_m2": -1.79, "asymmetry": 0.01, "Vzz_axis": "along b", "isotope": "61Ni", "quadrupole_coupling_size_MHz": 6.99, "highest_NQR_line_MHz": 3.5}, "Rh": {"Vzz_1e21_V_per_m2": 1.29, "asymmetry": 0.07}}}, "structure": {"cell": {"a": 3.605, "b": 10.893, "c": 3.624}, "sites": [["Ni", "4c", 0, 0.0841, 0.25], ["Ni", "4c", 0, 0.752, 0.25], ["Rh", "4c", 0, 0.4123, 0.25]], "relaxed_in": "r²SCAN", "starting_structure": "a calculated one from the Alexandria database"}, "ground_state": {"method": "r²SCAN", "program": "our DFT code", "energy_above_hull_meV_per_atom": 8, "magnetic_order": "ferromagnetic"}, "notes_on_the_results": {"notes": ["By Löwdin's projections, Ni1's d orbitals hold 8.73 electrons, and dxy + dx²−y² − (dxz + dyz)/2 − dz² is −0.05, with z along the axis of Vzz; Ni2's d orbitals hold 8.73 electrons, and dxy + dx²−y² − (dxz + dyz)/2 − dz² is −0.03, with z along the axis of Vzz. These counts move charge from anions to cations, so they compare only between sites with like neighbours, and to about 0.03 electron. A positive imbalance makes Vzz more positive, but uneven p orbitals, which aren't counted, often outweigh it.", "The gradient at Ni1 and Ni2 is less sure than the known error says. In our repeats of gradients over 0.3 × 10²¹ V/m² that passed our other checks, our DFT code's and VASP's sizes differed by over a quarter at 17 of 48 sites of Ni and 12 of 44 of Ir, against 4% of all others.", "At Rh, a coarser mesh of k-points may change the gradient by up to a quarter, or by 0.04 × 10²¹ V/m² where it is small.", "The remaining notes are on the crystal's structure and ground state.", "The ground state leaves out spin–orbit coupling, which is strong on Rh, and can change or remove the moments, and with them the order and any gap."]}, "run_times": {"this_property": ["Our DFT code, r²SCAN single point with electric field gradients, 2 runs (6 atoms, spin-polarised): 45 s (2,700 k-points) and 72 s (5,616 k-points) on 16 vCPUs (AMD EPYC).", "Our DFT code, r²SCAN single point (6 atoms, 1,200 k-points, spin-polarised): 2.0 min on 4 vCPUs (Intel Xeon).", "Together these used 39 vCPU-minutes."]}}